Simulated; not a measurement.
{"formula": "Sr2HoNbO6", "space_group": "P2_1/c", "property": "band gap under pressure", "method": {"name": "r²SCAN, from cells of slightly less and more volume with the shape and atoms relaxed, at 0 K", "program": "our DFT code", "known_error": "In our tests of r²SCAN on nine mostly stiff crystals without moments, the gap's dE/d ln V was on average 1.0 eV from the measured one and its dE/dP 7 meV per GPa, though a soft crystal's error per GPa can be many times that; none of those tests used our PAW files with 4f in the core."}, "notes": ["With 4f held in the core, the band edges are those of the other electrons, and the real crystal may have a 4f level between them.", "The remaining notes are on the crystal's structure and ground state.", "Ho is calculated as trivalent, with its 4f electrons held in the core, so their moment and levels are left out. Its PAW file is pslibrary's, regenerated with an added f projector that was set by agreement with VASP.", "The gap in r²SCAN is usually too narrow, but the 4f levels that are left out, above all Pr's and Tb's, can really lie inside a wide gap, and make the real one narrower still."], "structure": {"cell": {"a": 5.797, "b": 5.87, "c": 10.049, "beta": 125.04}, "sites": [["Sr", "4e", 0.2579, 0.0362, 0.7497], ["Ho", "2a", 0, 0, 0], ["Nb", "2d", 0.5, 0, 0.5], ["O", "4e", 0.1848, 0.0229, 0.2646], ["O", "4e", 0.2668, 0.6984, 0.0406], ["O", "4e", 0.3479, 0.2253, 0.0439]], "relaxed_in": "r²SCAN", "starting_structure": "a calculated one from the Open Quantum Materials Database"}, "values": {"gap_slope_with_pressure_meV_per_GPa": 15.2, "gap_slope_with_log_volume_eV": -2.29, "least_direct_gap_slope_with_log_volume_eV": -2.85, "hydrostatic_bulk_modulus_GPa": 151}, "ground_state": {"method": "r²SCAN", "program": "our DFT code", "energy_above_hull_meV_per_atom": 0, "band_gap_eV": 3.83, "magnetic_order_without_4f_moments": "none"}, "notes_on_the_results": {"notes": ["With 2% less and more volume (steps of 0.02 in ln V), and the shape and atoms relaxed, the pressure changes by +3.16 and −2.89 GPa, which is a bulk modulus of 151 GPa. Each 1% of volume changes a by 0.32%, b by 0.33% and c by 0.33%, and the angles too.", "The r²SCAN gap changes by +45 meV when squeezed and by −47 meV when stretched, so dE/d ln V is −2.29 eV and dE/dP is 15.2 meV per GPa.", "The least direct gap changes by +56 meV when squeezed and by −58 meV when stretched, so its dE/d ln V is −2.85 eV and its dE/dP is 18.9 meV per GPa."]}, "run_times": {"this_property": ["Our DFT code, r²SCAN relaxation in a fixed cell, 7 runs (20 atoms, 150 k-points): from 19 s (1 step) to 35 s (4 steps) on 16 vCPUs (AMD EPYC), summing to 3.5 min.", "Our DFT code, r²SCAN single point with band energies, 3 runs (20 atoms, 36 k-points, bands at 60 k-points): 13 to 15 s each on 16 vCPUs (AMD EPYC), summing to 43 s.", "Together these used 67 vCPU-minutes."]}}